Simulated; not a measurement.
{"material": "P6₃/mmc Ru(0001) on Fm-3m TaC(100)", "family": "joints between two conductors", "design": {"substrate": "TaC", "film": "Ru", "fit": 1}, "method": "One abrupt interface between two stoichiometric slabs in vacuum, at 0 K, with the film strained to the substrate. Indices are on the axes of each space group's standard setting. Each crystal was relaxed beforehand in r²SCAN+rVV10 in VASP. The learned potential PET-MAD ranked its faces and endings, and with D3 chose the arrangement, and but for magnetic metals and some other magnets set the film's thinning and inner displacements and each slab's far face, which DFT holds as they are. r²SCAN+rVV10 in our DFT code (PAW, 480 eV, dipole correction) relaxed up to 6 Å on each side of the interface, and the same atoms of each slab alone, for up to three pairs of endings. The values are those of the pair with the highest work of separation less the cost of its two cuts, which is the potential's less what the bare slabs gain in DFT.", "check_against_measurements": {"summary": "The works were compared with published values for 30 pairs. The 6 pairs of solid elements, whose values rest on estimated surface energies, were 0.27 J/m² off (root mean square), but the 24 of a metal on a carbide, nitride or boride, mostly measured as liquid drops and then raised by 28% (the median by which the solid metals' calculated surface energies exceed their liquids' measured surface tensions), were 1.3 J/m² too high on average, and their differences hardly beat predicting none (1.15 against 1.26 J/m²). The work functions of 41 faces, nearly all of elements, were 0.31 eV off, and 0.11 eV too low on average. Works between other compounds, and the distance, are unchecked. About a fifth of the library was added after this comparison: most of its magnets, ordered alloys and semimetals, every crystal of over 24 atoms, and those with Pr, Nd or a noble gas.", "properties": {"work of separation": {"bar": "missed, with an error in a change of 1.18 J/m², against a bar of 0.45 and 1.44 for predicting no change", "least_change_taken_as_resolved": "1.45 J/m²"}, "contact potential": {"bar": "missed, with an error in a change of 0.41 eV, against a bar of 0.30 and 0.82 for predicting no change", "least_change_taken_as_resolved": "0.45 eV"}}}, "warnings": ["Nothing tests how far the two crystals would react in time, or whether this interface could be grown. Other faces, endings or oxygen contents can give very different values."], "substrate": {"formula": "TaC", "space_group": "Fm-3m", "lattice_lengths_A": [4.455, 4.455, 4.455], "face": "(100)", "cells_in_the_ending": 1, "outer_planes_before_relaxing": "TaC, TaC at 2.2 Å", "on_the_relaxed_bare_face": "each element's outermost atom lies at a depth of 0.0 Å for C and 0.2 Å for Ta", "bare_work_function_eV": 3.59}, "film": {"formula": "Ru", "space_group": "P6_3/mmc", "lattice_lengths_A": [2.699, 2.699, 4.267], "face": "(0001)", "cells_in_the_ending": 1, "outer_planes_before_relaxing": "Ru, Ru at 2.1 Å", "note": "The lattice lengths are the unstrained crystal's, and the bare levels the strained film's.", "bare_work_function_eV": 5.23}, "fit": "5 cells of Ru(0001) on 3 of TaC(100), with [1-100] along [001], in 29.8 Å² and 66 atoms; the film is strained by −1.0% and −4.7% in the plane and +1.5% along its normal", "values": {"work_of_separation_J_per_m2": 3.41, "shortest_distance_across_A": 2.04, "contact_potential_eV": 1.64}, "standard_errors": {}, "definitions": {"work_of_separation_J_per_m2": "The energy to part the interface into two relaxed slabs, with the film still strained.", "shortest_distance_across_A": "The shortest distance between an atom of the substrate and one of the film.", "contact_potential_eV": "The film's work function less the substrate's, on the bare faces that join."}, "search": ["the learned potential PET-MAD, with D3's dispersion, relaxed 32 placings, and has a work of separation of 3.46 J/m² for this one", "TaC ends, before relaxing and in one cell of its face, in TaC, TaC at 2.2 Å", "Ru ends, before relaxing and in one cell of its face, in Ru, Ru at 2.1 Å"], "other_endings": [], "bonding": "shortest distance across 2.04 Å (Ru–C, the film's atom first); contacts within 1.17 times their covalent radii and 0.7 Å of both atoms' shortest: Ru–C 10.1 per nm² at 2.04–2.30 Å, Ru–Ta 13.4 per nm² at 2.62–2.71 Å", "structure": {"cell_A": [[3.15, 3.15, 0.0], [-6.301, 3.15, 0.0], [0.0, 0.0, 38.4]], "symbols": "Ta C Ta C Ta C Ta C Ta C Ta C Ta C Ta C Ta C Ta C Ta C Ta C Ta C Ta C Ta C Ta C Ta C Ta C Ru Ru Ru Ru Ru Ru Ru Ru Ru Ru Ru Ru Ru Ru Ru Ru Ru Ru Ru Ru Ru Ru Ru Ru Ru Ru Ru Ru Ru Ru", "substrate_atoms": 36, "positions_from_the_learned_potential_A": [[-1.57, 4.73, 7.32], [-6.3, 3.15, 7.1], [-3.15, 3.15, 9.46], [-1.57, 4.73, 9.38], [-1.58, 4.73, 11.63], [-0.0, 3.15, 11.63], [-3.15, 3.15, 13.82], [-1.57, 4.73, 13.85], [-1.57, 4.72, 16.05], [-3.15, 3.15, 16.05], [-3.14, 3.16, 18.21], [-1.58, 4.72, 18.24], [-4.72, 4.73, 7.32], [0.0, 3.15, 7.1], [-6.3, 3.15, 9.46], [-4.72, 4.73, 9.38], [-4.73, 4.73, 11.63], [-3.15, 3.15, 11.63], [-3.15, 6.3, 13.84], [1.57, 1.58, 13.87], [1.57, 1.58, 16.08], [3.15, 3.15, 16.09], [-6.24, 3.15, 18.27], [-4.7, 4.73, 18.36], [-1.57, 1.58, 7.32], [-3.15, 3.15, 7.1], [0.0, 3.15, 9.46], [-1.57, 1.58, 9.38], [-1.58, 1.58, 11.63], [-3.15, 6.3, 11.63], [0.0, 3.15, 13.85], [-1.57, 1.57, 13.87], [-1.57, 1.57, 16.08], [0.0, 3.14, 16.1], [0.0, 3.21, 18.27], [-1.57, 1.6, 18.37], [-5.41, 2.79, 31.3], [2.59, 3.23, 29.2], [-5.4, 2.79, 27.03], [2.61, 3.22, 24.9], [-5.36, 2.78, 22.68], [2.56, 3.23, 20.78], [-1.0, 1.53, 31.3], [-2.45, 1.97, 29.2], [-0.99, 1.53, 27.03], [-2.47, 1.98, 24.88], [-1.03, 1.55, 22.82], [-2.36, 1.9, 20.45], [1.52, 2.16, 31.3], [0.07, 2.6, 29.2], [1.53, 2.16, 27.03], [0.07, 2.62, 24.89], [1.54, 2.13, 22.82], [0.08, 2.56, 20.79], [-2.89, 3.42, 31.3], [-4.34, 3.86, 29.2], [-2.88, 3.42, 27.03], [-4.32, 3.83, 24.88], [-2.88, 3.43, 22.59], [-4.41, 3.94, 20.44], [-0.37, 4.05, 31.3], [-1.82, 4.49, 29.2], [-0.36, 4.05, 27.03], [-1.83, 4.48, 24.86], [-0.38, 4.09, 22.68], [-1.79, 4.51, 20.32]], "relaxed_positions_A": [[-1.57, 4.73, 7.32], [-6.3, 3.15, 7.1], [-3.15, 3.15, 9.46], [-1.57, 4.73, 9.38], [-1.58, 4.73, 11.63], [0.0, 3.15, 11.63], [-3.15, 3.15, 13.88], [-1.57, 4.73, 13.86], [-1.58, 4.72, 16.1], [-3.15, 3.15, 16.11], [-3.15, 3.15, 18.28], [-1.58, 4.72, 18.3], [-4.72, 4.73, 7.32], [0.0, 3.15, 7.1], [-6.3, 3.15, 9.46], [-4.72, 4.73, 9.38], [-4.73, 4.73, 11.63], [-3.15, 3.15, 11.63], [-3.16, 6.31, 13.89], [1.58, 1.57, 13.86], [1.57, 1.58, 16.08], [3.15, 3.15, 16.12], [-6.29, 3.15, 18.29], [-4.72, 4.71, 18.41], [-1.57, 1.58, 7.32], [-3.15, 3.15, 7.1], [0.0, 3.15, 9.46], [-1.57, 1.58, 9.38], [-1.58, 1.58, 11.63], [-3.15, 6.3, 11.63], [0.01, 3.14, 13.89], [-1.58, 1.58, 13.86], [-1.58, 1.57, 16.09], [0.0, 3.15, 16.12], [-0.0, 3.16, 18.29], [-1.59, 1.58, 18.4], [-5.16, 3.0, 31.43], [2.84, 3.44, 29.33], [-5.16, 3.0, 27.16], [2.85, 3.44, 25.0], [-5.12, 2.99, 22.81], [2.81, 3.43, 20.87], [-0.75, 1.74, 31.43], [-2.2, 2.18, 29.33], [-0.75, 1.74, 27.16], [-2.22, 2.2, 24.99], [-0.77, 1.76, 22.91], [-2.13, 2.08, 20.55], [1.77, 2.37, 31.43], [0.32, 2.81, 29.33], [1.77, 2.37, 27.16], [0.32, 2.82, 25.0], [1.79, 2.35, 22.91], [0.31, 2.79, 20.87], [-2.64, 3.63, 31.43], [-4.09, 4.07, 29.33], [-2.64, 3.63, 27.16], [-4.08, 4.06, 24.99], [-2.63, 3.64, 22.73], [-4.2, 4.14, 20.58], [-0.12, 4.26, 31.43], [-1.57, 4.7, 29.33], [-0.12, 4.26, 27.16], [-1.58, 4.69, 24.97], [-0.13, 4.3, 22.81], [-1.59, 4.7, 20.33]], "largest_force_eV_per_A": 0.075}, "run_times": ["structure search with the learned potential PET-MAD and D3 (66 atoms): 131 s on 16 vCPUs (AMD EPYC).", "r²SCAN+rVV10 relaxation of a slab in our DFT code, 3 runs (30 to 66 atoms): 95 to 701 s each on 16 vCPUs (Intel Xeon).", "r²SCAN+rVV10 single point of a slab in our DFT code, 3 runs (30 to 66 atoms): 41 to 175 s each on 16 vCPUs (Intel Xeon)."]}